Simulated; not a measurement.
{"formula": "CaNi2O3(O2)", "space_group": "Pmmn", "property": "a calculation that gave no result", "of": {"calculation": "spin-polarised G₀W₀", "settings": {"start": "r²SCAN"}}, "method": {"name": "spin-polarised G₀W₀, for the crystal as relaxed in r²SCAN+U (U = 2.4 eV on Ni)", "program": "VASP 6.6.1"}, "notes": ["The remaining notes are on the crystal's structure and ground state.", "In our tests on oxides, the gap in r²SCAN with a U missed measured ones by 0.5 eV on average, and was about as often too wide as too narrow.", "r²SCAN+U can choose the wrong magnetic order, or give one to a crystal that really has none."], "structure": {"origin_choice": 2, "cell": {"a": 3.633, "b": 10.413, "c": 5.433}, "sites": [["Ca", "2a", 0.25, 0.25, 0.0584], ["Ni", "4e", 0.25, 0.6002, 0.5134], ["O", "2b", 0.25, 0.75, 0.6811], ["O", "4e", 0.25, 0.068, 0.3955], ["O", "4e", 0.25, 0.6792, 0.1881]], "relaxed_in": "r²SCAN+U (U = 2.4 eV on Ni)", "starting_structure": "a calculated one from the Alexandria database"}, "ground_state": {"method": "r²SCAN+U", "program": "our DFT code", "energy_above_hull_meV_per_atom": 124, "magnetic_order": "antiferromagnetic"}, "notes_on_the_results": {"notes": ["In so large a cell the basis's effect is found with parallel spins, and with those r²SCAN+U left no gap."]}, "run_times": {"this_calculation": ["VASP, ground state for G₀W₀, unfinished, 2 runs (16 atoms, 2 k-points): 89 s to 1.9 min each on 16 vCPUs."]}}